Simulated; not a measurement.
{"formula": "C6H2ClLi2N9", "space_group": "P1", "property": "relaxed structure and formation energy", "method": {"name": "r²SCAN+rVV10", "program": "dft", "known_error": "On molecular and organic crystals with hydrogen in our tests, none with a Hubbard U, it put 14 formation energies 0.1 eV per atom below their measured enthalpies, and made volumes 5% too small, on average. Its competing phases and elements may have used any of our builds. Put on one zero, their energies agreed within 0.13 meV per atom in nine of ten, but about one magnetic run in fifty ended in another state."}, "notes": ["The hull is built from a list of measured and predicted phases of these elements, in the same method. Most of those were relaxed by a learned potential and then loosely by DFT, which in a few left the potential's cell as it was.", "An organic compound can lie far above the hull and still keep, since its bonds change only over high barriers.", "A label such as Li1 counts that element's sites, in the structure's order.", "The formation energy is relative to bcc Li, graphite, N₂ molecules, H₂ molecules and Cl₂ molecules.", "Our list of phases has no other structure of this formula, so none was compared.", "The relaxed crystal is itself among the listed phases, one from the Materials Project.", "The gap in r²SCAN+rVV10 is typically 20 to 30% too narrow, by our tests."], "structure": {"cell": {"a": 6.6, "b": 8.559, "c": 8.559, "alpha": 60.34, "beta": 86.47, "gamma": 88.46}, "sites": [["Li", "1a", 0, 0, 0], ["Li", "1a", -0.0153, 0.1014, 0.356], ["Li", "1a", 0.4848, 0.8412, 0.25], ["Li", "1a", 0.4982, 0.304, 0.1289], ["C", "1a", 0.4645, 0.4294, 0.5953], ["C", "1a", 0.4634, 0.5969, 0.7672], ["C", "1a", 0.4681, 0.2296, 0.5004], ["C", "1a", 0.4683, 0.8907, 0.6732], ["C", "1a", 0.4761, 0.5291, 0.2944], ["C", "1a", 0.4756, 0.6962, 0.9707], ["C", "1a", 0.9678, 0.5643, 0.4821], ["C", "1a", 0.9653, 0.7361, 0.6498], ["C", "1a", 0.973, 0.4697, 0.2824], ["C", "1a", 0.9738, 0.6434, 0.943], ["C", "1a", 0.9749, 0.2662, 0.5845], ["C", "1a", 0.9742, 0.9427, 0.7435], ["N", "1a", 0.4619, 0.2551, 0.6399], ["N", "1a", 0.4573, 0.4491, 0.7449], ["N", "1a", 0.4646, 0.0594, 0.5238], ["N", "1a", 0.462, 0.761, 0.6265], ["N", "1a", 0.472, 0.5688, 0.431], ["N", "1a", 0.4761, 0.3589, 0.3247], ["N", "1a", 0.4703, 0.5547, 0.9408], ["N", "1a", 0.4761, 0.8694, 0.8352], ["N", "1a", 0.4802, 0.6804, 0.1344], ["N", "1a", 0.9608, 0.7134, 0.5027], ["N", "1a", 0.9693, 0.6107, 0.3061], ["N", "1a", 0.9676, 0.5971, 0.814], ["N", "1a", 0.9719, 0.4024, 0.6222], ["N", "1a", 0.967, 0.9109, 0.6048], ["N", "1a", 0.9742, 0.4929, 0.1113], ["N", "1a", 0.9791, 0.8074, 0.9188], ["N", "1a", 0.9787, 0.1037, 0.7323], ["N", "1a", 0.9748, 0.2956, 0.413], ["H", "1a", 0.4406, 0.328, 0.8585], ["H", "1a", 0.4613, 0.053, 0.409], ["H", "1a", 0.9455, 0.8279, 0.3841], ["H", "1a", 0.9762, 0.3797, 0.1014], ["Cl", "1a", 0.2447, 0.092, 0.1549], ["Cl", "1a", 0.7444, 0.0771, 0.1712]], "relaxed_in": "r²SCAN+rVV10", "before_relaxation": {"source": "a calculated one from the Materials Project", "space_group": "P1", "cell": {"a": 7.131, "b": 8.64, "c": 8.651, "alpha": 60.4, "beta": 89.64, "gamma": 89.83}, "sites": [["Li", "1a", 0, 0, 0], ["Li", "1a", 0.0021, 0.0947, 0.3545], ["Li", "1a", 0.4986, 0.8351, 0.2439], ["Li", "1a", 0.5018, 0.2899, 0.1314], ["C", "1a", 0.495, 0.4217, 0.5918], ["C", "1a", 0.4951, 0.5882, 0.7649], ["C", "1a", 0.4959, 0.2196, 0.5005], ["C", "1a", 0.4958, 0.8806, 0.6741], ["C", "1a", 0.4973, 0.5179, 0.2935], ["C", "1a", 0.4972, 0.6843, 0.9704], ["C", "1a", 0.9942, 0.5567, 0.4834], ["C", "1a", 0.9943, 0.7285, 0.6512], ["C", "1a", 0.9961, 0.4648, 0.2825], ["C", "1a", 0.9964, 0.6389, 0.9435], ["C", "1a", 0.9975, 0.2599, 0.5829], ["C", "1a", 0.9972, 0.9367, 0.7425], ["N", "1a", 0.4945, 0.2475, 0.6378], ["N", "1a", 0.4939, 0.4421, 0.7401], ["N", "1a", 0.4954, 0.0491, 0.5257], ["N", "1a", 0.4948, 0.7522, 0.6261], ["N", "1a", 0.4965, 0.5594, 0.4281], ["N", "1a", 0.4974, 0.3474, 0.3256], ["N", "1a", 0.4966, 0.5442, 0.9386], ["N", "1a", 0.4971, 0.8574, 0.8366], ["N", "1a", 0.4979, 0.6675, 0.1339], ["N", "1a", 0.9918, 0.7044, 0.5054], ["N", "1a", 0.994, 0.6041, 0.3081], ["N", "1a", 0.9949, 0.5914, 0.8155], ["N", "1a", 0.9962, 0.3948, 0.6217], ["N", "1a", 0.9958, 0.9032, 0.6052], ["N", "1a", 0.9966, 0.4898, 0.1115], ["N", "1a", 0.9975, 0.8033, 0.9178], ["N", "1a", 0.9983, 0.0979, 0.7298], ["N", "1a", 0.9979, 0.2909, 0.4114], ["H", "1a", 0.4908, 0.3206, 0.852], ["H", "1a", 0.4943, 0.0418, 0.4117], ["H", "1a", 0.9855, 0.8188, 0.3861], ["H", "1a", 0.9966, 0.3772, 0.1013], ["Cl", "1a", 0.2519, 0.0743, 0.1668], ["Cl", "1a", 0.7524, 0.0717, 0.1698]]}}, "values": {"formation_energy_eV_per_atom": -0.339, "energy_above_hull_meV_per_atom": 42, "cohesive_energy_eV_per_atom": 5.27, "band_gap_eV": 3.1, "gap_is_direct": false, "least_direct_gap_eV": 3.12, "density_g_per_cm3": 1.98, "volume_Å3_per_atom": 10.48, "magnetic_order": "none", "dimensions_of_bonding": 3, "is_polar": true, "nearest_neighbours_Å": {"N–H": 1.01, "C–N": 1.31, "Li–N": 1.94, "Li–Cl": 2.38}, "neighbours": {"Li1 and Li3": "2 N at 2.02 to 2.09 Å (65 to 66° apart) and 2 Cl at 2.45 to 2.52 Å [LiN₂Cl₂, with angles of 65 to 139°]", "Li2 and Li4": "2 N at 1.94 to 1.96 Å (94 to 95° apart) and 2 Cl at 2.38 to 2.42 Å [LiN₂Cl₂, with angles of 87 to 133°]", "C1, C2, C3, C4, C5, C6, C7, C8, C9, C10, C11 and C12": "3 N at 1.31 to 1.38 Å", "N1, N4, N8, N11, N12 and N13": "2 C at 1.31 to 1.36 Å (113 to 115° apart)", "N2, N3, N10 and N15": "1 H at 1.01 Å and 2 C at 1.37 to 1.38 Å (C–N–C 133°)", "N5, N6, N7, N9, N14, N16, N17 and N18": "2 C at 1.31 to 1.37 Å (115 to 128° apart) and 1 Li at 1.94 to 2.09 Å", "H1 and H2": "1 N at 1.01 Å, facing 1 Cl at 2.55 to 2.62 Å (N–H···Cl 146 to 154°)", "H3": "1 N at 1.01 Å, facing 1 Cl at 2.44 Å (N–H···Cl 152°)", "H4": "1 N at 1.01 Å, facing 1 Cl at 2.82 Å (N–H···Cl 144°)", "Cl1 and Cl2": "4 Li at 2.38 to 2.52 Å"}, "shortest_distances_of_other_pairs_Å": {"Li–C": 2.49, "Li–Li": 3.55}, "lowest_mixture_of_other_formulas": [{"formula": "N2", "space_group": "P4_2/mnm", "share_of_atoms": 0.3, "formation_energy_eV_per_atom": -0.047, "structure_is_from": "the Materials Project"}, {"formula": "C3H6N6", "space_group": "P2_1/c", "share_of_atoms": 0.25, "formation_energy_eV_per_atom": -0.23}, {"formula": "C", "share_of_atoms": 0.225}, {"formula": "Li2CN2", "space_group": "I4/mmm", "share_of_atoms": 0.125, "formation_energy_eV_per_atom": -0.778, "structure_is_from": "the Materials Project"}, {"formula": "LiCl", "space_group": "Fm-3m", "share_of_atoms": 0.1, "formation_energy_eV_per_atom": -2.126, "structure_is_from": "the Materials Project"}], "energy_above_that_mixture_meV_per_atom": 42}, "notes_on_the_results": {"notes": ["DFT reaches this structure both by itself and after a learned potential has taken the relaxation's first steps. No distortion of lower symmetry was looked for, except any that an order of spins or orbitals brings, so the crystal may be unstable against one.", "Through their 2 N and 2 Cl, Li1 and Li3 each share edges with 1 Li and 1 C, and corners with 4 Li (Li–Cl–Li 99 to 148°) and 2 C. Through their 2 N and 2 Cl, Li2 and Li4 each share an edge with 1 Li, and corners with 4 Li (Li–Cl–Li 104 to 148°) and 4 C. Through its 3 N, each C shares an edge with 0 to 1 Li, and corners with 0 to 2 Li and 3 C (C–N–C 113 to 133°).", "No moments survive from a start with parallel spins.", "The band gap is indirect, from a point near k = (0.02, 0.17, −0.25) to a point near k = (0, 0.33, −0.33). At their nearest, the two edges' k-points lie 0.18 Å⁻¹ apart. The least direct gap lies at a point near k = (0.01, −0.26, 0.29). Here k is in the reciprocal axes of the conventional cell."]}, "run_times": {"relaxation_and_ground_state": ["The learned potential PET-MAD, first guess at the structure, which DFT may not use (40 atoms): 28 s on 4 vCPUs (Intel Xeon).", "r²SCAN+rVV10 single point, 2 runs (40 atoms, 24 k-points, spin-polarised): 18 to 22 s each on 16 vCPUs (AMD EPYC).", "r²SCAN+rVV10 single point (40 atoms, 120 k-points): 2.0 min on 4 vCPUs (Intel Xeon 6975P-C).", "r²SCAN+rVV10 relaxation, 2 runs (40 atoms): 40 s (3×3×3 k-mesh, 2 steps) and 48 s (24 k-points, 11 steps) on 4 vCPUs.", "r²SCAN+rVV10 relaxation, 3 runs (40 atoms): from 15 s (36 k-points, 2 steps) to 33 s (36 k-points, 9 steps) on 16 vCPUs, summing to 71 s.", "r²SCAN+rVV10 single point with band energies, 2 runs (40 atoms, 36 k-points): 14 s (bands at 30 k-points) and 62 s (bands at 116 k-points) on 16 vCPUs.", "r²SCAN+rVV10 single point with band energies (40 atoms, 36 k-points, bands at 48 k-points): 2.0 min on 4 vCPUs (Intel Xeon Platinum 8124M).", "Together these used 74 vCPU-minutes."]}}